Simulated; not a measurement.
{"formula": "MnAl2O4", "space_group": "Fd-3m", "property": "the elastic constants, and the bulk, shear and Young's moduli", "method": {"name": "small strains, starting from the crystal as relaxed in optB88-vdW", "program": "VASP 6.6.1", "run_in": "optB88-vdW", "as_run": ["VASP strained the relaxed crystal, in optB88-vdW."], "in_general": "The cell is strained slightly along each independent direction, its atoms are relaxed, and the elastic constants are read from the stresses, in the ground state's own method and magnetic order. The moduli are Hill's means for a dense polycrystal at 0 K. They say how a perfect crystal gives at first, and nothing of when it yields or breaks. Our DFT code, VASP or ABINIT gives the forces and stresses, and our own scripts fit the constants to them. Outside our DFT code they also relax the atoms, and they correct VASP's stress for its cutoff."}, "notes": ["VASP strained the relaxed crystal, in optB88-vdW."], "values": {"bulk_modulus_in_GPa": 187, "shear_modulus_in_GPa": 77, "Young's_modulus_in_GPa": 202}, "structure": {"origin_choice": 2, "cell": {"a": 8.241}, "sites": [["Mn", "8a", 0.125, 0.125, 0.125], ["Al", "16d", 0.5, 0.5, 0.5], ["O", "32e", 0.266, 0.266, 0.266]], "relaxed_in": "optB88-vdW", "starting_structure": "a calculated one from the Materials Project"}, "notes_on_the_results": {"notes": ["Elastic constants in GPa (atoms relaxed under strains of about 1%): C₁₁ = 263, C₁₂ = 149, C₄₄ = 93.9.", "A polycrystal, by Hill's mean: bulk modulus 187 GPa, shear modulus 76.7 GPa, Young's modulus 202 GPa, Poisson's ratio 0.32."]}, "run_times": {"this_calculation": ["The learned potential PET-OMat, finite-difference Hessian to precondition DFT's relaxation, 3 runs (14 atoms): 13 to 14 s each on 4 vCPUs (AMD EPYC), summing to 40 s.", "VASP, optB88-vdW relaxation in a fixed cell for the elastic constants, 3 runs (14 atoms, 5×5×5 k-mesh, spin-polarised): from 2.0 min (2 steps) to 7.0 min (3 steps) on 16 vCPUs, summing to 12 min.", "Together these used 3.4 vCPU-hours."]}}